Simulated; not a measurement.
{"formula": "ErZnIn", "space_group": "P6_3/mmc", "property": "Bader charges", "method": {"name": "r²SCAN, with Bader's analysis of the density", "program": "our DFT code", "known_error": "In our tests on ten compounds of lanthanides with 4f in the core, our DFT code's charge on the lanthanide was 0.03 to 0.08 e higher than VASP's, and no other element's differed by more."}, "notes": ["A Bader charge is not an oxidation state: in a salt it's usually smaller, and in an alloy it also counts how the atoms share the space.", "Our own script averages the atoms' charges, and gives any maximum of the density on a bond between two like atoms of a non-metal or metalloid to those atoms.", "Electrons between the atoms, as in an electride, count as an atom's unless the density has a maximum there.", "The remaining notes are on the crystal's structure and ground state.", "A real form can lie above another if it is made at high pressure or temperature. DFT can also misrank two forms, as r²SCAN puts rutile above anatase, and hcp Co above bcc.", "Er is calculated as trivalent, with its 4f electrons held in the core, so their moment and levels are left out. Its PAW file is pslibrary's, regenerated with an added f projector that was set by agreement with VASP."], "caution": "The crystal's structure or ground state is in some doubt; see the notes after the results.", "values": {"mean_charges_e": {"Er": 1.46, "Zn": -0.54, "In": -0.91}, "mean_basin_volumes_Å3": {"Er": 17.8, "Zn": 20.1, "In": 27.7}}, "structure": {"cell": {"a": 4.597, "c": 7.17}, "sites": [["Er", "2a", 0, 0, 0], ["Zn", "2c", "1/3", "2/3", 0.25], ["In", "2d", "1/3", "2/3", 0.75]], "relaxed_in": "r²SCAN", "starting_structure": "a calculated one from the Materials Project"}, "ground_state": {"method": "r²SCAN", "program": "our DFT code", "energy_above_hull_meV_per_atom": 53, "magnetic_order_without_4f_moments": "none"}, "notes_on_the_results": {"notes": ["The remaining notes are on the crystal's structure and ground state.", "The crystal lies 53 meV per atom above another structure of this formula, one built by analogy with a form of ErZnGa, in space group P6_3mc."]}, "run_times": {"this_property": ["Our DFT code, r²SCAN single point with Bader charges (6 atoms, 847 k-points): 17 s on 4 vCPUs (AMD EPYC)."]}}